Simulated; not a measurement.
{"formula": "HfFeP", "space_group": "Pnma", "property": "magnetocrystalline anisotropy and orbital moments", "method": {"name": "r²SCAN with spin–orbit coupling, in the projected form, by second variation, summed by tetrahedra, without the spins' canting", "program": "dft", "known_error": "On 20 ferromagnetic metals in our tests, given their measured structures and orders, it had the measured easy direction for 16 and the anisotropy constant within a factor of two for 10, but another order can reverse its sign. r²SCAN has no unique form for spins that can tilt. On 60 random magnets with small cells, in the DFT code but with smearing, older PAW data and coarser k-meshes, the spin–orbit part in its multicollinear form, which we trust less, differed from the projected form's by a median of 21%, and had the other sign for 6."}, "notes": ["With so heavy an element, second variation can be a third off a self-consistent result.", "The anisotropy is for 0 K, and includes the dipolar energy. We haven't tested the orbital moments against measurements.", "The remaining notes are on the crystal's structure and ground state.", "r²SCAN puts the magnetic metals Cr, Fe and Co too low in energy beside many of their compounds, so one that has been made can seem unstable, most of all where that element is among its competing phases.", "r²SCAN can give a metal moments that are too large, or that the real one lacks, and can choose the wrong order."], "structure": {"cell": {"a": 6.339, "b": 3.553, "c": 7.484}, "sites": [["Hf", "4c", 0.032, 0.25, 0.1732], ["Fe", "4c", 0.1334, 0.25, 0.5642], ["P", "4c", 0.2677, 0.25, 0.8746]], "relaxed_in": "r²SCAN", "starting_structure": "a calculated one from the Materials Project"}, "values": {"anisotropy_constant_MJ_per_m3": 0.8, "anisotropy_energy_meV_per_magnetic_atom": 0.21, "easy_axis": "b", "hard_axis": "a", "direction_is_clear_of_the_k_point_error": true, "orbital_moments_μB": {"spins along b": {"Fe": 0.095}, "spins along c": {"Fe": 0.086}}}, "ground_state": {"method": "r²SCAN", "program": "dft", "energy_above_hull_meV_per_atom": 19, "magnetic_order": "antiferromagnetic"}, "notes_on_the_results": {"notes": ["In the calculated order, spins are parallel out to 3.55 Å, and opposed in all of the Fe–Fe pairs at 4.22 Å and in all at 4.40 Å. The real crystal's pattern can be another.", "Spin–orbit coupling is added to the collinear state by second variation. In r²SCAN the spin moments within atomic spheres are Fe ±2.13 μB.", "The easiest direction is b. Spins along c cost 0.212 meV per magnetic atom more, and along a, the hardest, 0.389. The barrier between the first two is K = 0.80 MJ/m³, to within about 0.07 from the k-points and how they are summed.", "In meV per magnetic atom, the energy along c less that along b is made of +0.190 from spin–orbit coupling in second variation with smearing, −0.019 from removing the smearing and +0.041 from the dipolar fields between the atoms (without a sample's shape). Half the change in each element's spin–orbit energy is Hf +0.147, Fe +0.035, P −0.001. That splits what two elements cause together equally between them, and would add up to the first part if second order were exact.", "Orbital moments are means over a site's atoms, projected on orthogonalised (Löwdin) atomic orbitals, in second variation, and positive where parallel to the atom's spin.", "The dipolar part is summed over the spin density of the run without spin–orbit coupling. It leaves out each atom's field on itself, taking an atom to be all the points that lie nearest to it.", "In its projected form, r²SCAN sees the spin density only along the direction that is being tested, so a tilt of the spins away from that direction has no exchange field. Symmetry lets the spins cant when they lie along some of these directions. The projected form leaves out the energy of that canting, which can exceed the whole anisotropy, and reverse its sign.", "The finest k-mesh has 1,728 points. The directions' energies are summed on it by tetrahedra, which have no smearing but converge more slowly with the k-mesh. The density, the spin and orbital moments and the elements' shares have a Gaussian smearing of 0.1 eV. The PAW data and the cutoff, of 561 eV, are the defaults of the DFT code.", "The remaining notes are on the crystal's structure and ground state.", "The crystal lies 19 meV per atom above another structure of this formula, one built by analogy with a form of HfRuP, in space group P-62m."]}, "run_times": {"this_property": ["r²SCAN single point (12 atoms, 216 k-points, spin-polarised): 39 s on 8 vCPUs (Intel Xeon).", "NumPy and SciPy, dipolar sum over the spin density: 6 s on 8 vCPUs (Intel Xeon).", "r²SCAN single point with force-theorem magnetic anisotropy, continued from the converged state (12 atoms, 216 k-points, 1,728-point k-mesh for the non-self-consistent bands, spin-polarised): 5.9 min on 8 vCPUs (Intel Xeon).", "Together these used 53 vCPU-minutes."]}}